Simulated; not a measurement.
{"formula": "LiBa2ReO6", "space_group": "Fm-3m", "property": "infrared spectrum", "method": {"name": "r²SCAN, from the harmonic vibrations at Γ and the Born charges", "program": "dft", "known_error": "In our tests of r²SCAN on 200 measured infrared and Raman lines of 41 crystals, half of the frequencies were within 1.6% and nine in ten within 7%, soft ones worst, but no intensity was compared with a measurement."}, "notes": ["By symmetry, the optical modes are A1g + Eg + 2T2g, seen in Raman spectra alone; 4T1u, seen in infrared spectra alone; and T1g + T2u, seen in neither.", "Only a few kinds of bond are examined in naming a mode's motion, so it may also stretch others.", "The lines are at their harmonic, transverse frequencies. Stability away from Γ wasn't calculated. Intensities are areas, averaged over directions and for a mole of the formula as it's written. A relative one has the largest as 100, and is null where symmetry forbids the line. Only the main shares of the kinetic energy are given.", "The values leave out spin–orbit coupling.", "The remaining notes are on the crystal's structure and ground state.", "The gap in r²SCAN is typically 20 to 30% too narrow, by our tests."], "values": {"infrared_active_lines": 4, "strongest_line_cm-1": 247, "its_intensity_km_per_mol": 3344, "total_intensity_km_per_mol": 8741, "highest_polar_longitudinal_frequency_cm-1": 719, "lines": [{"frequency_cm-1": 114, "symmetry": "T2g", "relative_intensity": null, "raman_active": true, "kinetic_energy": "Ba 100%"}, {"frequency_cm-1": 114, "symmetry": "T1g", "relative_intensity": null, "raman_active": false, "kinetic_energy": "O 100%", "motion": "turns ReO₆ groups"}, {"frequency_cm-1": 120, "symmetry": "T1u", "relative_intensity": 37, "raman_active": false, "kinetic_energy": "Ba 50%, Re 29%, O 21%"}, {"frequency_cm-1": 238, "symmetry": "T2u", "relative_intensity": null, "raman_active": false, "kinetic_energy": "O 100%", "motion": "bends ReO₆ groups"}, {"frequency_cm-1": 247, "symmetry": "T1u", "relative_intensity": 100, "raman_active": false, "kinetic_energy": "Li 86%"}, {"frequency_cm-1": 336, "symmetry": "T1u", "relative_intensity": 58, "raman_active": false, "kinetic_energy": "O 62%, Re 29%", "motion": "bends ReO₆ groups"}, {"frequency_cm-1": 456, "symmetry": "T2g", "relative_intensity": null, "raman_active": true, "kinetic_energy": "O 100%", "motion": "bends ReO₆ groups"}, {"frequency_cm-1": 582, "symmetry": "Eg", "relative_intensity": null, "raman_active": true, "kinetic_energy": "O 100%", "motion": "stretches Re–O antisymmetrically"}, {"frequency_cm-1": 637, "symmetry": "T1u", "relative_intensity": 66, "raman_active": false, "kinetic_energy": "O 91%", "motion": "stretches Re–O antisymmetrically"}, {"frequency_cm-1": 812, "symmetry": "A1g", "relative_intensity": null, "raman_active": true, "kinetic_energy": "O 100%", "motion": "stretches Re–O symmetrically"}]}, "structure": {"cell": {"a": 8.123}, "sites": [["Li", "4a", 0, 0, 0], ["Ba", "8c", 0.25, 0.25, 0.25], ["Re", "4b", 0.5, 0.5, 0.5], ["O", "24e", 0.2685, 0, 0]], "relaxed_in": "r²SCAN", "starting_structure": "a calculated one from the Materials Project"}, "ground_state": {"method": "r²SCAN", "program": "dft", "energy_above_hull_meV_per_atom": 0, "magnetic_order": "none"}, "notes_on_the_results": {"notes": ["The Born charges, as means over directions and each element's atoms, are 1.62 for Li, 2.80 for Ba, 6.72 for Re and −2.32 for O. A line's dipole needn't follow from the mean Born charges, since their principal values run from −3.42 to −1.78 for O. A flat surface's strongest phonon polariton, at which the permittivity is −1, lies at 699 cm⁻¹, and most of its motion is that of lines of higher frequency than the one at 247 cm⁻¹."]}, "run_times": {"this_property": ["r²SCAN DFPT Γ-point phonons, permittivity and Born charges with their ground state (10 atoms, 5×5×5 k-mesh, further k-points of its own for the field's response): 16 s on 16 vCPUs (AMD EPYC)."]}}